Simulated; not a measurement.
{"formula": "CoAuGe2", "space_group": "R-3m", "property": "Bader charges", "method": {"name": "r²SCAN, with Bader's analysis of the density", "program": "our DFT code", "known_error": "In our tests on over 100 crystals, our DFT code's and VASP's mean charges of an element differed by 0.01 e in the median, and by about 0.3 e at most, in perchlorates, where our DFT code's match a calculation with all the electrons."}, "notes": ["A Bader charge is not an oxidation state: in a salt it's usually smaller, and in an alloy it also counts how the atoms share the space.", "Our own script averages the atoms' charges, and gives any maximum of the density on a bond between two like atoms of a non-metal or metalloid to those atoms.", "Electrons between the atoms, as in an electride, count as an atom's unless the density has a maximum there.", "The values leave out spin–orbit coupling.", "The remaining notes are on the crystal's structure and ground state.", "r²SCAN puts the magnetic metals Cr, Fe and Co too low in energy beside many of their compounds, so one that has been made can seem unstable, most of all where that element is among its competing phases.", "r²SCAN can give a metal moments that are too large, or that the real one lacks, and can choose the wrong order."], "values": {"mean_charges_e": {"Co": -0.1, "Au": -0.21, "Ge": 0.15}, "mean_basin_volumes_Å3": {"Co": 12.0, "Au": 20.4, "Ge": 15.9}}, "structure": {"cell": {"a": 2.974, "c": 25.179}, "sites": [["Co", "3a", 0, 0, 0], ["Au", "3b", 0, 0, 0.5], ["Ge", "6c", 0, 0, 0.4008]], "relaxed_in": "r²SCAN", "starting_structure": "a calculated one from the Alexandria database"}, "ground_state": {"method": "r²SCAN", "program": "our DFT code", "energy_above_hull_meV_per_atom": 144, "magnetic_order": "antiferromagnetic"}, "run_times": {"this_property": ["Our DFT code, r²SCAN single point with Bader charges (8 atoms, 1,728 k-points, spin-polarised): 37 s on 16 vCPUs (AMD EPYC)."]}}